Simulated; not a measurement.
{"formula": "Rb2BaPaS4", "space_group": "P2/m", "property": "band gap", "method": {"name": "HSE06, without phonons or spin–orbit coupling", "program": "dft", "known_error": "We have no test on such magnets, and in our tests on four magnetic dioxides of actinides HSE06 missed the measured gap by 0.3 eV on average."}, "notes": ["The least direct gap is taken within one spin.", "Spin–orbit coupling, which is left out, splits a partly filled f shell, and may change this gap markedly.", "Coordinates of k are in the reciprocal axes of the conventional cell.", "The remaining notes are on the crystal's structure and ground state.", "Few compounds of Pa have been made, so a missing competing phase is likelier than usual.", "A partly filled 5f shell has several states in r²SCAN, and a calculation can end in one that is up to 0.1 eV per atom above the lowest, with another gap and another ranking of the magnetic orders.", "r²SCAN puts the filled 5f levels of protactinium too high and the empty ones too low, so the real gap may be much wider than r²SCAN's.", "r²SCAN+rVV10 can choose the wrong magnetic order, or give one to a crystal that really has none."], "caution": "The crystal's structure or ground state is in some doubt; see the notes after the results.", "structure": {"cell": {"a": 7.657, "b": 4.302, "c": 7.975, "beta": 108.22}, "sites": [["Rb", "1a", 0, 0, 0], ["Rb", "1e", 0.5, 0.5, 0], ["Ba", "1f", 0, 0.5, 0.5], ["Pa", "1g", 0.5, 0, 0.5], ["S", "2m", 0.275, 0, 0.7034], ["S", "2n", 0.2944, 0.5, 0.3028]], "relaxed_in": "r²SCAN+rVV10", "starting_structure": "a calculated one from the Alexandria database"}, "values": {"band_gap_eV": 1.98, "gap_type": "indirect", "valence_top_at": "zone-boundary point k = (0.5, 0.5, −0.5)", "conduction_bottom_at": "Γ", "least_direct_gap_eV": 2.11, "least_direct_gap_at": "Γ", "band_gap_with_spin_orbit_eV": null}, "ground_state": {"method": "r²SCAN+rVV10", "program": "dft", "energy_above_hull_meV_per_atom": 16, "band_gap_eV": 0.63, "band_gap_with_spin_orbit_eV": 0.48, "magnetic_order": "ferromagnetic", "kind_of_order_is_decided_in_this_method": false}, "notes_on_the_results": {"notes": ["Both edges belong to the majority spin.", "HSE06 with spin–orbit coupling isn't set up here for magnets. The change that the coupling makes in r²SCAN+rVV10 would leave a gap of 1.83 eV, but what it does to this partly filled shell there needn't hold in HSE06.", "The remaining notes are on the crystal's structure and ground state.", "The ground state's moments on protactinium are the spins alone, without the orbital moments that spin–orbit coupling brings. The real moments on protactinium, and their order, may be quite different, or they may vanish.", "The magnetic order is undecided, since the lowest states are too close to rank with confidence.", "The magnetic order is in doubt, since the runs that ranked the orders may have filled the orbitals differently."]}, "run_times": {"this_property": ["HSE06 single point with band energies, 2 runs (8 atoms, 45 k-points, bands at 9 k-points, spin-polarised): 5.1 to 10 min each on 16 vCPUs (Intel Xeon).", "PBEsol+U single point, 3 runs (8 atoms, 12 k-points, spin-polarised): 18 to 44 s each on 4 vCPUs (Intel Xeon), summing to 85 s.", "PBEsol+U search for the lowest filling of the orbitals (8 atoms, 12 k-points, spin-polarised, light settings): 90 s on 4 vCPUs (Intel Xeon).", "Together these used 4.2 vCPU-hours."]}}